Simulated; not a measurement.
{"formula": "Zn2TiO4", "space_group": "P4_322", "property": "second-order optical susceptibility", "method": {"name": "the symmetry of the structure as r²SCAN relaxed it, within 0.03 Å", "program": "dft", "known_error": "It is exact for that structure, but the relaxation can lose a weak distortion, and can't find one that the starting structure's symmetry forbids."}, "notes": ["It is zero at low frequency, since the point group allows only d₁₄ = −d₂₅, which Kleinman's symmetry forbids there. At higher frequencies d₁₄ needn't be zero.", "The remaining notes are on the crystal's structure and ground state.", "The gap in r²SCAN is typically 20 to 30% too narrow, by our tests."], "structure": {"cell": {"a": 6, "c": 8.38}, "sites": [["Zn", "4a", 0, 0.2432, 0], ["Zn", "4c", 0.2533, 0.2533, 0.625], ["Ti", "4b", 0.5, 0.2377, 0], ["O", "8d", 0.0244, 0.2647, 0.2502], ["O", "8d", 0.2651, 0.4845, 0.0168]], "relaxed_in": "r²SCAN", "starting_structure": "a measured one from the Crystallography Open Database"}, "values": {"powder_d_pm_per_V": 0.0, "largest_d_with_pump_and_harmonic_polarised_alike_pm_per_V": 0.0}, "ground_state": {"method": "r²SCAN", "program": "dft", "energy_above_hull_meV_per_atom": 12, "magnetic_order": "none"}}